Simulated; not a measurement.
{"formula": "Ba2Au4Ge3Sb", "space_group": "P-4m2", "property": "orbital make-up of the electronic states", "method": {"name": "r²SCAN, with Löwdin's projections of the states", "program": "our DFT code", "known_error": "In our tests on 61 crystals, our DFT code and VASP agreed within 0.05 eV on a centre and 1 point on a share nine times in ten, but another choice of orbitals often changes a share by 10 to 60% of itself, and typically moves a centre by 0.1 eV, or by 0.3 for an early metal's d and 0.7 for a metal's p."}, "notes": ["Our DFT code projects the states on free atoms' orbitals, made orthogonal by Löwdin's method, and our own script averages over energy, so counts and shares are approximate.", "A shell's centre is the mean energy of the middle 80% of its filled states, over all its element's atoms, and its marks are the means around their 10% and 90% points. Its count includes its share of the bonds, so a formally empty shell has one too.", "Energies are from the Fermi level, and states are counted down to −12 eV, or −17 for Ba 5p, Ge 4s, Ge 4p, Sb 5s and Sb 5p. A shell may have gaps between its marks, so its centre is a mean and needn't be a level. Weight in a distant band can pull a mark far out, and the centre too.", "Densities of states are of both spins, and are converged to about 5%, except beside narrow peaks and in dips. Those at the Fermi level are averaged over about 0.1 eV, so beside a steep edge they take in its tail.", "The rest of the states lies in shells that aren't named, such as most elements' outer s, or in no orbital, as between the atoms. Most metals' empty p shells aren't projected on, so their neighbours' counts and shares take in part of that weight.", "The empty d shell of Ba is projected on for the shares, and not for the counts.", "The d shell of Ba is wide enough to take in part of the neighbours' states, so its weight at the Fermi level can be too high.", "These states are calculated without spin–orbit coupling, which would split Au 5d, Ba 5p and Sb 5p."], "structure": {"cell": {"a": 4.688, "c": 10.833}, "sites": [["Ba", "2g", 0, 0.5, 0.241], ["Au", "1a", 0, 0, 0], ["Au", "1b", 0.5, 0.5, 0], ["Au", "2g", 0, 0.5, 0.6395], ["Ge", "1c", 0.5, 0.5, 0.5], ["Ge", "2g", 0, 0.5, 0.8791], ["Sb", "1d", 0, 0, 0.5]], "relaxed_in": "r²SCAN", "starting_structure": "a calculated one from the Alexandria database"}, "values": {"filled_shells": {"Ba 5p": {"electrons_per_atom": 6.0, "centre_eV": -13.53, "lower_mark_eV": -13.7, "upper_mark_eV": -12.7}, "Au 5d": {"electrons_per_atom": 9.6, "centre_eV": -4.85, "lower_mark_eV": -5.9, "upper_mark_eV": -3.4}, "Ge 4s": {"electrons_per_atom": 1.7, "centre_eV": -8.29, "lower_mark_eV": -10.1, "upper_mark_eV": -2.4}, "Ge 4p": {"electrons_per_atom": 3.2, "centre_eV": -2.95, "lower_mark_eV": -6.4, "upper_mark_eV": -0.4}, "Sb 5s": {"electrons_per_atom": 1.8, "centre_eV": -9.5, "lower_mark_eV": -11.4, "upper_mark_eV": -3.1}, "Sb 5p": {"electrons_per_atom": 3.7, "centre_eV": -3.41, "lower_mark_eV": -7.1, "upper_mark_eV": -0.8}}, "states_at_the_fermi_level_per_eV_per_atom": 0.46, "mean_states_per_eV_per_atom_in_ranges_from_the_fermi_level": {"−1.5 to 0 eV": 0.46, "−0.3 to 0 eV": 0.43, "0 to 0.3 eV": 0.41, "0 to 1.5 eV": 0.31}, "shares_at_the_fermi_level_percent": {"Ge 4p": 43, "Ba 5d": 19, "Au 5d": 12, "Sb 5p": 9, "Ge 4s": 3, "Sb 5s": 2, "the rest": 11}, "states_at_the_fermi_level_per_eV_per_atom_of_its_element": {"Ba 5d": 0.44, "Au 5d": 0.14, "Ge 4s": 0.048, "Ge 4p": 0.66, "Sb 5s": 0.098, "Sb 5p": 0.39}}, "ground_state": {"method": "r²SCAN", "program": "our DFT code", "energy_above_hull_meV_per_atom": 70, "magnetic_order": "none"}, "notes_on_the_results": {"notes": ["Within 1.5 eV of the Fermi level the density of states, per eV and atom and averaged over about 0.1 eV, is highest (0.56) at −0.50 eV. It stays above half of that from −2.98 to +0.42 eV, which reaches beyond those 1.5 eV. Within 1.5 eV of the Fermi level it is lowest (0.17) at +1.40 eV."]}, "run_times": {"this_property": ["Our DFT code, r²SCAN single point with density of states, 2 runs (10 atoms, 256 k-points, 1,176-point k-mesh for the density of states): 39 to 42 s each on 16 vCPUs (AMD EPYC).", "Of these, the runs added for the analysis of the shells (methods run: r²SCAN) used 11 vCPU-minutes.", "Of these, the runs added for the analysis of the Fermi level (methods run: r²SCAN) used 10 vCPU-minutes.", "A calculation may also rest on runs that weren't added for it."]}}